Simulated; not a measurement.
{"series": "CH3C(O)2CHC(CH)O* → CH3C(O)2CHC(C)O* + H*, on the clean faces of conductors", "what_changes": "the face", "about": "These values are gathered from the members' own records, and the series may have further members that aren't given here. A pair of members is compared in the methods that have both. The methods disagree on it if two put it in opposite orders, each by more than any stated margin, and it's otherwise too close to tell if one is within that margin. Signs are counted likewise. A percentage is null where the mean size is within the margin. Agreement between methods doesn't show that they're right.", "quantities": [{"quantity": "the reaction's energy, in eV", "methods_and_checks": ["Plane-wave PAW DFT. rev-vdW-DF2 made the structures and vibrations, from starts that learned potentials proposed, and r²SCAN+rVV10, optB88-vdW and RPBE are single points on those structures. optB88-vdW is close kin to rev-vdW-DF2, so their agreement shows little, and RPBE has no dispersion, so it binds large fragments too weakly. A star marks what is adsorbed. Each fragment is alone in its cell on a clean face, where a film that grows is crowded and rough. Energies are electronic, with no zero-point energy unless they say so. Against 9 binding energies of H, O and small molecules on Ru, Rh and Ir, derived from measurements, the mean absolute error was 0.33 eV (29% of the mean size) in rev-vdW-DF2, 0.49 (43%) in r²SCAN+rVV10, 0.33 (29%) in optB88-vdW and 0.29 (25%) in RPBE. In rev-vdW-DF2, all of them were too strong. RPBE's error is mostly that of NH₃ and two alkanes, which it binds too weakly or not at all. In rev-vdW-DF2, 7 differences between them of over 0.2 eV (0.61 on average) were 25% off, and 100% had the right sign. So rev-vdW-DF2 missed our pass mark (0.2 eV and 25%, with differences under 50% off and 85% right in sign). Trends between faces are barely tested. No measured case had a halogen, a precursor or a large ligand, or was on Mo or a compound."], "members": [{"member": "Ir(100)", "rev-vdW-DF2": 0.02, "r²SCAN+rVV10": 0.0, "optB88-vdW": 0.08, "RPBE": -0.16}, {"member": "Mo(110)", "rev-vdW-DF2": -0.32, "r²SCAN+rVV10": -0.39, "optB88-vdW": -0.3, "RPBE": -0.28}, {"member": "Rh(100)", "rev-vdW-DF2": -0.04, "r²SCAN+rVV10": -0.11, "optB88-vdW": 0.04, "RPBE": -0.11}, {"member": "Ru(10-11)", "rev-vdW-DF2": -0.53, "r²SCAN+rVV10": -0.65, "optB88-vdW": -0.42, "RPBE": -0.5}], "agreement": {"margin": 0.05, "all methods but RPBE": {"on_each_member's_sign": {"agree": 2, "disagree": 0, "too_close_to_tell": 2}, "on_each_pair's_order": {"agree": 5, "disagree": 0, "too_close_to_tell": 1}}, "all methods": {"on_each_member's_sign": {"agree": 2, "disagree": 1, "too_close_to_tell": 1}, "on_each_pair's_order": {"agree": 5, "disagree": 0, "too_close_to_tell": 1}}, "r²SCAN+rVV10 against rev-vdW-DF2": {"on_each_member's_sign": {"agree": 2, "disagree": 0, "too_close_to_tell": 2}, "on_each_pair's_order": {"agree": 6, "disagree": 0}, "mean_difference": -0.07, "mean_absolute_difference_as_percent_of_the_mean_size": 30.8, "mean_absolute_difference_in_changes_between_members_as_percent_of_their_mean_size": 15.5}, "optB88-vdW against rev-vdW-DF2": {"on_each_member's_sign": {"agree": 2, "disagree": 0, "too_close_to_tell": 2}, "on_each_pair's_order": {"agree": 5, "disagree": 0, "too_close_to_tell": 1}, "mean_difference": 0.0675, "mean_absolute_difference_as_percent_of_the_mean_size": 29.7, "mean_absolute_difference_in_changes_between_members_as_percent_of_their_mean_size": 15.0}, "RPBE against rev-vdW-DF2": {"on_each_member's_sign": {"agree": 2, "disagree": 0, "too_close_to_tell": 2}, "on_each_pair's_order": {"agree": 5, "disagree": 0, "too_close_to_tell": 1}, "mean_difference": -0.045, "mean_absolute_difference_as_percent_of_the_mean_size": 35.2, "mean_absolute_difference_in_changes_between_members_as_percent_of_their_mean_size": 39.4}}}, {"quantity": "the barrier, as the rise from the reactants to the highest of them, the top and the products, in eV", "methods_and_checks": ["Plane-wave PAW DFT. rev-vdW-DF2 made the structures and vibrations, from starts that learned potentials proposed, and r²SCAN+rVV10, optB88-vdW and RPBE are single points on those structures. optB88-vdW is close kin to rev-vdW-DF2, so their agreement shows little, and RPBE has no dispersion, so it binds large fragments too weakly. A star marks what is adsorbed. Each fragment is alone in its cell on a clean face, where a film that grows is crowded and rough. Energies are electronic, with no zero-point energy unless they say so. Against 15 barriers of small molecules on Ru, Rh, Ir and NiAl, derived from measurements (three are those of functionals that match molecular beams, one of them RPBE), the mean absolute error was 0.41 eV (46% of the mean size) in rev-vdW-DF2, 0.50 (55%) in r²SCAN+rVV10, 0.35 (39%) in optB88-vdW and 0.16 (18%) in RPBE. On average rev-vdW-DF2 put the 7 from the gas 0.56 eV (77%) too low, the 5 splittings on the surface 0.29 eV (31%) too low and the 3 recombinations 0.28 eV (22%) too high. In rev-vdW-DF2, 29 differences between them of over 0.2 eV (0.87 on average) were 58% off, and 86% had the right sign. So rev-vdW-DF2 missed our pass mark (0.2 eV and 25%, with differences under 50% off and 85% right in sign). RPBE met it. Trends between faces are barely tested. No measured case had a halogen, a precursor or a large ligand, or was on Mo or a silicide."], "members": [{"member": "Ir(100)", "rev-vdW-DF2": 0.88, "r²SCAN+rVV10": 0.86, "optB88-vdW": 0.94, "RPBE": 0.9}, {"member": "Mo(110)", "rev-vdW-DF2": 0.86, "r²SCAN+rVV10": 0.8, "optB88-vdW": 0.89, "RPBE": 1.0}, {"member": "Rh(100)", "rev-vdW-DF2": 0.69, "r²SCAN+rVV10": 0.65, "optB88-vdW": 0.77, "RPBE": 0.71}, {"member": "Ru(10-11)", "rev-vdW-DF2": 0.46, "r²SCAN+rVV10": 0.44, "optB88-vdW": 0.54, "RPBE": 0.48}], "agreement": {"margin": 0.05, "all methods but RPBE": {"on_each_member's_sign": {"agree": 4, "disagree": 0}, "on_each_pair's_order": {"agree": 5, "disagree": 0, "too_close_to_tell": 1}}, "all methods": {"on_each_member's_sign": {"agree": 4, "disagree": 0}, "on_each_pair's_order": {"agree": 5, "disagree": 1}}, "r²SCAN+rVV10 against rev-vdW-DF2": {"on_each_member's_sign": {"agree": 4, "disagree": 0}, "on_each_pair's_order": {"agree": 5, "disagree": 0, "too_close_to_tell": 1}, "mean_difference": -0.035, "mean_absolute_difference_as_percent_of_the_mean_size": 4.8, "mean_absolute_difference_in_changes_between_members_as_percent_of_their_mean_size": 9.8}, "optB88-vdW against rev-vdW-DF2": {"on_each_member's_sign": {"agree": 4, "disagree": 0}, "on_each_pair's_order": {"agree": 5, "disagree": 0, "too_close_to_tell": 1}, "mean_difference": 0.0625, "mean_absolute_difference_as_percent_of_the_mean_size": 8.7, "mean_absolute_difference_in_changes_between_members_as_percent_of_their_mean_size": 11.9}, "RPBE against rev-vdW-DF2": {"on_each_member's_sign": {"agree": 4, "disagree": 0}, "on_each_pair's_order": {"agree": 5, "disagree": 0, "too_close_to_tell": 1}, "mean_difference": 0.05, "mean_absolute_difference_as_percent_of_the_mean_size": 6.9, "mean_absolute_difference_in_changes_between_members_as_percent_of_their_mean_size": 25.2}}}]}